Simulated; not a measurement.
{"formula": "Ca2LaNi6Zn9", "space_group": "P6/mmm", "property": "electric field gradients and quadrupole couplings", "method": {"name": "r²SCAN", "program": "our DFT code", "known_error": "In our tests on 74 crystals, 83 quadrupole couplings of various elements lay typically 10% from the measured ones, and within 25% four times in five, though small ones can be far off."}, "notes": ["The gradients are for atoms at rest. Vzz is the tensor's principal value of largest size. A coupling is the size of eQVzz/h, for the isotope's tabulated quadrupole moment Q (Stone, IAEA, INDC(NDS)-0833, 2021). A site's number counts its element's sites in the structure's order.", "The gradient at Ni is less sure than the known error says. In our repeats of gradients over 0.3 × 10²¹ V/m² that passed our other checks, our DFT code's and VASP's sizes differed by over a quarter at 17 of 48 sites of Ni and 12 of 44 of Ir, against 4% of all others."], "caution": "Some of these results are doubtful; see the notes after them.", "structure": {"cell": {"a": 8.858, "c": 4.122}, "sites": [["Ca", "2c", "1/3", "2/3", 0], ["La", "1b", 0, 0, 0.5], ["Ni", "6m", 0.1803, 0.3606, 0.5], ["Zn", "3g", 0.5, 0, 0.5], ["Zn", "6j", 0.2981, 0, 0]], "relaxed_in": "r²SCAN", "starting_structure": "a guess, made by putting other elements into another crystal's structure, and relaxing or resizing it with learned potentials"}, "values": {"sites": {"Ca": {"Vzz_1e21_V_per_m2": -0.9, "asymmetry": 0.0, "isotope": "43Ca", "quadrupole_coupling_size_MHz": 0.889, "highest_NQR_line_MHz": 0.191}, "La": {"Vzz_1e21_V_per_m2": 2.07, "asymmetry": 0.0, "Vzz_axis": "along c", "isotope": "139La", "quadrupole_coupling_size_MHz": 10.3, "highest_NQR_line_MHz": 2.21}, "Ni": {"Vzz_1e21_V_per_m2": 4.58, "asymmetry": 0.2, "isotope": "61Ni", "quadrupole_coupling_size_MHz": 18.0, "highest_NQR_line_MHz": 9.03}, "Zn1": {"Vzz_1e21_V_per_m2": -5.83, "asymmetry": 0.87, "isotope": "67Zn", "quadrupole_coupling_size_MHz": 17.2, "highest_NQR_line_MHz": 4.64}, "Zn2": {"Vzz_1e21_V_per_m2": 7.82, "asymmetry": 0.49, "isotope": "67Zn", "quadrupole_coupling_size_MHz": 23.1, "highest_NQR_line_MHz": 6.64}}}, "ground_state": {"method": "r²SCAN", "program": "our DFT code", "energy_above_hull_meV_per_atom": 0, "magnetic_order": "none"}, "notes_on_the_results": {"notes": ["At La, a coarser mesh of k-points changes the gradient by 15%.", "At Ca, Ni, Zn1 and Zn2, a coarser mesh of k-points may change the gradient by up to a quarter, or by 0.04 × 10²¹ V/m² where it is small.", "Where the asymmetry is near 1, Vzz's sign and axis say little."]}, "run_times": {"this_property": ["Our DFT code, r²SCAN single point with electric field gradients, 2 runs (18 atoms): 19 s (432 k-points) and 22 s (784 k-points) on 16 vCPUs (AMD EPYC)."]}}